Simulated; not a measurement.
{"formula": "La2CoIr4P3", "space_group": "P-4m2", "property": "Bader charges", "method": {"name": "r²SCAN, with Bader's analysis of the density", "program": "our DFT code", "known_error": "In our tests on over 100 crystals, our DFT code's and VASP's mean charges of an element differed by 0.01 e in the median, and by about 0.3 e at most, in perchlorates, where our DFT code's match a calculation with all the electrons."}, "notes": ["Sites are numbered by element in the order of the structure's list, and are given only where an element's atoms differ by 0.05 e or more.", "A Bader charge is not an oxidation state: in a salt it's usually smaller, and in an alloy it also counts how the atoms share the space.", "Our own script averages the atoms' charges, and gives any maximum of the density on a bond between two like atoms of a non-metal or metalloid to those atoms.", "Electrons between the atoms, as in an electride, count as an atom's unless the density has a maximum there.", "The values leave out spin–orbit coupling.", "The remaining notes are on the crystal's structure and ground state.", "r²SCAN puts the magnetic metals Cr, Fe and Co too low in energy beside many of their compounds, so one that has been made can seem unstable, most of all where that element is among its competing phases.", "r²SCAN can give a metal moments that are too large, or that the real one lacks, and can choose the wrong order."], "caution": "The crystal's structure or ground state is in some doubt; see the notes after the results.", "values": {"mean_charges_e": {"La": 1.6, "Co": 0.36, "Ir": -0.68, "P": -0.28}, "charges_of_unlike_sites_e": {"Ir1": -0.47, "Ir2": -0.46, "Ir3": -0.9, "P1": -0.34, "P2": -0.25}, "mean_basin_volumes_Å3": {"La": 18.8, "Co": 11.3, "Ir": 19.2, "P": 14.7}}, "structure": {"cell": {"a": 4.135, "c": 9.929}, "sites": [["La", "2g", 0, 0.5, 0.2455], ["Co", "1a", 0, 0, 0], ["Ir", "1c", 0.5, 0.5, 0.5], ["Ir", "1d", 0, 0, 0.5], ["Ir", "2g", 0, 0.5, 0.8739], ["P", "1b", 0.5, 0.5, 0], ["P", "2g", 0, 0.5, 0.6362]], "relaxed_in": "r²SCAN", "starting_structure": "a calculated one from the Alexandria database"}, "ground_state": {"method": "r²SCAN", "program": "our DFT code", "energy_above_hull_meV_per_atom": 65, "magnetic_order": "ferromagnetic", "kind_of_order_is_decided_in_this_method": false}, "notes_on_the_results": {"notes": ["The remaining notes are on the crystal's structure and ground state.", "The magnetic order is undecided, since the lowest states are too close to rank with confidence."]}, "run_times": {"this_property": ["Our DFT code, r²SCAN single point with Bader charges (10 atoms, 576 k-points, spin-polarised): 45 s on 16 vCPUs (AMD EPYC)."]}}